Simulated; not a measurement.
{"formula": "Pd5GaSb", "space_group": "P4/mmm", "property": "Bader charges", "method": {"name": "r²SCAN, with Bader's analysis of the density", "program": "our DFT code", "known_error": "In our tests on over 100 crystals, our DFT code's and VASP's mean charges of an element differed by 0.01 e in the median, and by about 0.3 e at most, in perchlorates, where our DFT code's match a calculation with all the electrons."}, "notes": ["A Bader charge is not an oxidation state: in a salt it's usually smaller, and in an alloy it also counts how the atoms share the space.", "Our own script averages the atoms' charges, and gives any maximum of the density on a bond between two like atoms of a non-metal or metalloid to those atoms.", "Electrons between the atoms, as in an electride, count as an atom's unless the density has a maximum there.", "The values leave out spin–orbit coupling."], "structure": {"cell": {"a": 3.995, "c": 7.243}, "sites": [["Pd", "1a", 0, 0, 0], ["Pd", "4i", 0, 0.5, 0.2573], ["Ga", "1c", 0.5, 0.5, 0], ["Sb", "1b", 0, 0, 0.5]], "relaxed_in": "r²SCAN", "starting_structure": "a calculated one from the Open Quantum Materials Database"}, "values": {"mean_charges_e": {"Pd": -0.25, "Ga": 0.69, "Sb": 0.58}, "mean_basin_volumes_Å3": {"Pd": 16.9, "Ga": 12.2, "Sb": 18.8}}, "ground_state": {"method": "r²SCAN", "program": "our DFT code", "energy_above_hull_meV_per_atom": 28, "magnetic_order": "none"}, "run_times": {"this_property": ["Our DFT code, r²SCAN single point with Bader charges (7 atoms, 810 k-points): 20 s on 4 vCPUs (AMD EPYC)."]}}